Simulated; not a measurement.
{"formula": "Mg2GaSi", "space_group": "P2_1/m", "property": "band gap", "method": {"name": "HSE06, without phonons or spin–orbit coupling", "program": "dft", "known_error": "In our tests HSE06 closed several narrow gaps, of up to 0.3 eV, and an optical one of 0.75 eV. A zero can also be false where the real crystal has a lower symmetry."}, "values": {"band_gap_eV": 0.0}, "structure": {"cell": {"a": 5.194, "b": 3.915, "c": 7.784, "beta": 104.09}, "sites": [["Mg", "2e", 0.2008, 0.25, 0.4293], ["Mg", "2e", 0.7113, 0.25, 0.9317], ["Ga", "2e", 0.6263, 0.25, 0.2895], ["Si", "2e", 0.1387, 0.25, 0.7896]], "relaxed_in": "r²SCAN", "starting_structure": "a calculated one from the Alexandria database"}, "ground_state": {"method": "r²SCAN", "program": "dft", "energy_above_hull_meV_per_atom": 54, "band_gap_eV": 0.0, "magnetic_order": "none"}, "notes_on_the_results": {"notes": ["The remaining notes are on the crystal's structure and ground state.", "Another structure of this formula, one built by analogy with a form of Ca₂GaSi, in space group Amm2, lies 7 meV per atom below the crystal."]}, "run_times": {"this_property": ["HSE06 single point with band energies (8 atoms, 96 k-points, bands at 9 k-points): 18 s on 16 vCPUs (AMD EPYC)."]}}